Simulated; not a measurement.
{"formula": "TlMnSnCl5", "space_group": "C2/c", "property": "band gap", "method": {"name": "HSE06, without phonons or spin–orbit coupling, but for the values that name the coupling", "program": "dft", "known_error": "In our tests on 44 magnetic insulators of 3d metals, HSE06 missed the measured gap, mostly an edge of absorption, by 0.7 eV on average, and was usually too wide."}, "notes": ["Excitations within a partly filled d shell can absorb light far below this gap.", "That is with the moments along c, and is only an estimate, since a magnet's band edges may be other states in the two methods.", "Coordinates of k are in the reciprocal axes of the conventional cell.", "The remaining notes are on the crystal's structure and ground state.", "r²SCAN+U+rVV10 can choose the wrong magnetic order, or give one to a crystal that really has none."], "values": {"band_gap_eV": 3.77, "gap_type": "indirect", "valence_top_at": "zone-boundary point k = (0, 1, 0)", "conduction_bottom_at": "zone-boundary point k = (0.5, 0.5, −0.5)", "least_direct_gap_eV": 3.97, "least_direct_gap_at": "zone-boundary point k = (0.5, 0.5, 0)", "band_gap_with_spin_orbit_eV": 3.63, "sizes_of_the_largest_moments_within_atomic_spheres_μB": {"Mn": 4.35}}, "structure": {"cell": {"a": 8.865, "b": 12.291, "c": 9.603, "beta": 112.49}, "sites": [["Tl", "4e", 0, 0.3531, 0.25], ["Mn", "4e", 0, 0.6813, 0.25], ["Sn", "4a", 0, 0, 0], ["Cl", "4e", 0, 0.1052, 0.25], ["Cl", "8f", 0.1281, 0.209, 0.6248], ["Cl", "8f", 0.1744, 0.4279, 0.9532]], "relaxed_in": "r²SCAN+U+rVV10 (U = 1.7 eV on Mn)", "starting_structure": "a calculated one from the Alexandria database"}, "ground_state": {"method": "r²SCAN+U+rVV10", "program": "dft", "energy_above_hull_meV_per_atom": 92, "band_gap_eV": 3.17, "band_gap_with_spin_orbit_eV": 3.02, "magnetic_order": "antiferromagnetic"}, "notes_on_the_results": {"notes": ["The gap with spin–orbit coupling is HSE06's, less the 0.14 eV that the coupling takes from the gap in r²SCAN+U+rVV10 on this structure."]}, "run_times": {"this_property": ["HSE06 single point with band energies (16 atoms, 18 k-points, bands at 5 k-points, spin-polarised): 37 s on 16 vCPUs (AMD EPYC)."]}}